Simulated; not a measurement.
{"step": "Ru(CH2CHCHCH2)(CO)3* + O* → Ru(CO)3* + CH2CHCHCH2O*", "covered_by": "O*, 16 in the cell, or 10.1 a nm²", "face": "Ru(0001)", "about": "Part of a network of reactions for the thermal atomic layer deposition of Ru on itself. The slab was cut from the crystal at rev-vdW-DF2's lattice (a = 2.711, c = 4.276 Å), and is 6.4 Å thick, with its lowest 50% of atoms held. In rev-vdW-DF2's tests of this slab with Cl, CO and an adatom, a finer k-mesh than the energies' moved an energy of adsorption by up to 0.01 eV (0.5%), a wider cell (where the site was the same) by 0.01 eV (0.6%), and more held layers by 0.07 eV (3.3%), where the percentages are of those energies' mean size.", "method": "Plane-wave PAW DFT in our DFT code. rev-vdW-DF2 made the structures and vibrations, from starts that learned potentials proposed, and r²SCAN+rVV10, optB88-vdW and RPBE are single points on those structures. optB88-vdW is close kin to rev-vdW-DF2, so their agreement shows little. RPBE has no dispersion, so it binds large fragments too weakly, to the slab and to each other. A star marks what is adsorbed. Energies are electronic, with no zero-point energy unless they say so. PET-MAD ran with D3 dispersion. The slab is Ru100, with its lowest 50 atoms held, in a cell of 1.59 nm² by 25 Å, with a dipole correction. Its k-mesh is 2×2 shifted for structures and 3×3 shifted for energies, which are extrapolated from a Gaussian smearing of 0.2 eV. Each energy had a search for lower electronic states. rev-vdW-DF2's also tested for a magnet, and the other methods have spin only where it found one. In a bond or a structure the slab's atoms are marked (s) and the layer's (l), and z is from the slab's highest atom under the layer alone. Atoms count as bonded within 1.22 times the sum of their covalent radii plus 0.1 Å, and hollows of different stacking aren't told apart. Wavenumbers are with the slab held still, so by the reduced mass the stretch of a bond to one of its atoms is too low, by up to about half where that atom is much the lighter. The layer is held still too, so the stretch of a heavy atom's bond to one of its light atoms can be several times too low. The layer's copies are spectators, and whatever the equation names is added to them. Every structure has that same count, which stay whole on the slab but are arranged anew, and its energy is taken against the layer alone, as its own search arranged it, which needn't be the lowest way. What is added can squeeze the spectators into the rest of a small cell, which can cost more than on a wide face at this coverage. Only a metal atom that is added, bare or in a complex, may bond to spectators, and not if one of its ligands is their like. Any other bond to one counts as another species, and so as another step. Whether such a layer would form, or last at a process's temperature, isn't tested here. Each reactant and product is at its lowest found, in a cell of its own with the whole layer. But Ru(CH2CHCHCH2)(CO)3* was sought by landing the free molecule, so a lower form may lie behind a barrier. A path may pass through such a form, and the values still count from the given one.", "the_layer_alone_in_rev-vdW-DF2": {"copies_by_their_bonds": {"O to 3 Ru": 16}}, "search": "The learned potential PET-MAD began 64 scans, tried tops in 144 further arrangements of the spectators, and refined the lowest. DFT tried 1 of its lowest paths, and a lower one may exist. Moves between sites, of the spectators too, are taken to be faster than the step.", "known_errors": ["Against 15 barriers of small molecules on Ru, Rh, Ir and NiAl, derived from measurements (three are those of functionals that match molecular beams, one of them RPBE), the mean absolute error was 0.41 eV (46% of the mean size) in rev-vdW-DF2, 0.50 (55%) in r²SCAN+rVV10, 0.35 (39%) in optB88-vdW and 0.16 (18%) in RPBE. On average rev-vdW-DF2 put the 7 from the gas 0.56 eV (77%) too low, the 5 splittings on the surface 0.29 eV (31%) too low and the 3 recombinations 0.28 eV (22%) too high. In rev-vdW-DF2, 29 differences between them of over 0.2 eV (0.87 on average) were 58% off, and 86% had the right sign. So rev-vdW-DF2 missed our pass mark (0.2 eV and 25%, with differences under 50% off and 85% right in sign). RPBE met it. Trends between faces are barely tested. No measured case had a halogen, a precursor or a large ligand, or was on Mo or a silicide.", "In all 26 whole reactions that were checked against tabulated enthalpies (of metal halides, carbonyls and RuO₄), all four methods put the way from the gaseous precursor to the film too far uphill, by a mean 1.6 to 1.9 eV a molecule (47% to 57% of the mean size). Their spread doesn't show this error, and how it's shared among the steps is unknown.", "That check is of clean faces. Among spectators only two values were checked, water's binding among O on Ru and CO's barrier to burning among O on Rh (with 0.44 of a layer, against the measured 0.5), and the mean absolute error was 0.18 eV (20% of the mean size) in rev-vdW-DF2, 0.33 (37%) in r²SCAN+rVV10, 0.18 (21%) in optB88-vdW and 0.27 (30%) in RPBE. These are too few for a pass.", "A lower arrangement may exist. A fragment that is no step's reactant has seldom had such a start.", "Of 161 random states and tops on covered faces, a search twice as long from another seed found one lower by over 0.1 eV for 29 (18%), by 1.12 eV at most, and only a higher one for 25. It found one for 1 of the 2 that had none.", "In 14 random cases with no spin in the narrower cells, VASP's r²SCAN+rVV10 gave the saddles' heights over their two ends within 0.008 eV of this program's on average (1.0% of their mean size), and 0.04 eV at worst."], "outcome": "On the lowest proposed path DFT couldn't converge this step's saddle, so the barrier is only an estimate, which may be too high or too low. The top is no stationary point: DFT relaxed it with its reacting coordinates held where PET-MAD's path was highest, and with springs on any other bond within the adsorbate that was about to part. ", "top_above_the_reactants_eV": {"clean": {"r²SCAN+rVV10": 2.96, "optB88-vdW": 2.71, "RPBE": 2.63}}, "in_rev-vdW-DF2": {"apart": {"Ru(CH2CHCHCH2)(CO)3*": "Ru to 3 Ru; C to 1 Ru (×3); C to 3 Ru", "O*": "O to 3 Ru"}, "at_the_top": {"bonds_to_the_slab_Å": {"Ru1–Ru(s)": [2.47, 2.74, 3.03], "C16–Ru(s)": [1.99], "O18–Ru(s)": [2.08, 2.12, 2.18]}, "own_bonds_Å": {"C2–C5": 1.38, "C5–C7": 1.39, "C7–C9": 1.47, "Ru1–C12": 1.91, "C12–O13": 1.15, "Ru1–C14": 1.87, "C14–O15": 1.16, "Ru1–C16": 2.11, "C16–O17": 1.18, "C9–O18": 1.47}, "bader_charge_e": -0.33, "bader_charges_e": {"Ru1": 0.49, "C2": -0.05, "C5": 0.02, "C7": -0.02, "C9": 0.4, "C12": 0.92, "O13": -1.08, "C14": 0.93, "O15": -1.08, "C16": 0.74, "O17": -1.06, "O18": -0.93}, "work_function_eV": {"the_layer_alone": 6.42, "with_it": 5.42}, "moment_of_the_cell_μB": 0.53, "wavenumbers_cm-1": "65i 25 38 53 71 85 94 95 101 106 115 166 183 213 219 256 290 310 336 371 378 402 411 416 447 455 486 516 530 578 763 808 870 897 955 988 1124 1194 1230 1258 1291 1332 1419 1460 1510 1816 1961 1994 2938 2998 3052 3065 3068 3164", "to_the_nearest_spectators_Å": ["H10–O(l) 2.51", "O18–O(l) 2.65", "O18–O(l) 2.71"]}}, "notes": ["Some of the clean face's values are from a cell of another width."], "doubts": ["Some of these results are doubtful; see the notes after them."], "notes_on_the_results": {"doubts": ["Ru(CH2CHCHCH2)(CO)3* has a ligand that touches its Ru only by another atom than the usual C, which is 2.54 Å away.", "Ru(CH2CHCHCH2)(CO)3* on the clean face has a ligand that touches its Ru only by another atom than the usual C, which is 2.66 Å away.", "On the clean face, past the top the new bond has formed, but the products are still joined. DFT didn't follow the rest of the way, so the barrier may be too low."]}, "run_times": ["a search for a fragment's layers with the learned potential PET-MAD (137 atoms): 3,325 s on 16 vCPUs (AMD EPYC).", "anneals by molecular dynamics, and relaxations with a learned potential, and not DFT (116 atoms): 103 s on one shared H100.", "relaxations with a learned potential, and not DFT (116 atoms): 1 s on one shared H100.", "rev-vdW-DF2 relaxation of a slab in our DFT code, 4 runs (116 atoms): 72 to 121 s each on 16 vCPUs (AMD EPYC).", "rev-vdW-DF2 single point on a slab in our DFT code, with a search for lower electronic states, 3 runs (116 atoms): 48 to 720 s each on 16 vCPUs (AMD EPYC).", "a search for a fragment's poses with the learned potential PET-MAD (117 atoms): 2,322 s on 16 vCPUs (AMD EPYC).", "a search for a step's saddles with the learned potential PET-MAD, 2 runs (118 to 134 atoms): 5,460 to 6,890 s each on 16 vCPUs (AMD EPYC).", "a search for a fragment's poses among spectators with the learned potential PET-MAD (133 atoms): 1,277 s on 16 vCPUs (AMD EPYC).", "a run of our DFT code that needed more memory (134 atoms): 3,538 s on 16 vCPUs (AMD EPYC).", "rev-vdW-DF2 search for a saddle and its ends in our DFT code, with the learned potential PET-MAD choosing the steps (134 atoms): 8,519 s on 32 vCPUs (AMD EPYC).", "r²SCAN+rVV10 single point on a slab in our DFT code, with a search for lower electronic states (116 atoms): 282 s on 16 vCPUs (AMD EPYC).", "optB88-vdW single point on a slab in our DFT code, with a search for lower electronic states (116 atoms): 92 s on 16 vCPUs (AMD EPYC).", "RPBE single point on a slab in our DFT code, with a search for lower electronic states (116 atoms): 85 s on 16 vCPUs (AMD EPYC).", "rev-vdW-DF2 single point on a slab in our DFT code, with a search for lower electronic states (134 atoms): 611 s on 32 vCPUs (AMD EPYC).", "r²SCAN+rVV10 single point on a slab in our DFT code, with a search for lower electronic states (134 atoms): 829 s on 32 vCPUs (AMD EPYC).", "optB88-vdW single point on a slab in our DFT code, with a search for lower electronic states (134 atoms): 696 s on 32 vCPUs (Intel Xeon).", "RPBE single point on a slab in our DFT code, with a search for lower electronic states (134 atoms): 360 s on 32 vCPUs (AMD EPYC).", "rev-vdW-DF2 force constants of an adsorbate by finite differences in our DFT code, 3 runs (134 atoms): 2,584 to 3,946 s each on 16 vCPUs (AMD EPYC, Intel Xeon)."]}